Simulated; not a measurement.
{"formula": "Cu4Au3Ga4", "space_group": "P1", "property": "electric field gradients and quadrupole couplings", "method": {"name": "r²SCAN", "program": "dft", "known_error": "These runs use's own PAW data, which differ from the ground state's."}, "notes": ["The gradients are for atoms at rest. Vzz is the tensor's principal value of largest size. A coupling is the size of eQVzz/h, for the isotope's tabulated quadrupole moment Q (Stone, IAEA, INDC(NDS)-0833, 2021). A site's number counts its element's sites in the structure's order.", "Spin–orbit coupling is left out, which can move the gradients at and beside Au. In our tests it moved some heavy elements' by next to nothing, and Bi's in Bi₂Se₃ by over half.", "The remaining notes are on the crystal's structure and ground state.", "The crystal's structure is within 0.1 Å of space group Imm2."], "caution": "Some of these results are doubtful; see the notes after them.", "values": {"sites": {"Cu1": {"Vzz_1e21_V_per_m2": -1.47, "asymmetry": 0.88, "isotope": "63Cu", "quadrupole_coupling_size_MHz": 7.81, "highest_NQR_line_MHz": 4.38}, "Cu2": {"Vzz_1e21_V_per_m2": -2.63, "asymmetry": 0.47, "isotope": "63Cu", "quadrupole_coupling_size_MHz": 14.0, "highest_NQR_line_MHz": 7.24}, "Cu3": {"Vzz_1e21_V_per_m2": -1.39, "asymmetry": 0.32, "isotope": "63Cu", "quadrupole_coupling_size_MHz": 7.38, "highest_NQR_line_MHz": 3.76}, "Cu4": {"Vzz_1e21_V_per_m2": null}, "Au1": {"Vzz_1e21_V_per_m2": 12.3, "asymmetry": 0.24, "Vzz_axis": "along a", "isotope": "197Au", "quadrupole_coupling_size_MHz": 163, "highest_NQR_line_MHz": 82.1}, "Au2": {"Vzz_1e21_V_per_m2": 3.5, "asymmetry": 0.5, "Vzz_axis": "at 87° to its shortest bond (to Ga)", "isotope": "197Au", "quadrupole_coupling_size_MHz": 46.3, "highest_NQR_line_MHz": 24.1}, "Au3": {"Vzz_1e21_V_per_m2": -8.92, "asymmetry": 0.19, "Vzz_axis": "along b", "isotope": "197Au", "quadrupole_coupling_size_MHz": 118, "highest_NQR_line_MHz": 59.3}, "Ga1": {"Vzz_1e21_V_per_m2": 4.26, "asymmetry": 0.05, "isotope": "69Ga", "quadrupole_coupling_size_MHz": 17.6, "highest_NQR_line_MHz": 8.82}, "Ga2": {"Vzz_1e21_V_per_m2": 4.13, "asymmetry": 0.55, "isotope": "69Ga", "quadrupole_coupling_size_MHz": 17.1, "highest_NQR_line_MHz": 8.95}, "Ga3": {"Vzz_1e21_V_per_m2": 9.21, "asymmetry": 0.1, "isotope": "69Ga", "quadrupole_coupling_size_MHz": 38.1, "highest_NQR_line_MHz": 19.1}, "Ga4": {"Vzz_1e21_V_per_m2": 4.65, "asymmetry": 0.58, "isotope": "69Ga", "quadrupole_coupling_size_MHz": 19.2, "highest_NQR_line_MHz": 10.1}}}, "structure": {"cell": {"a": 3.007, "b": 4.283, "c": 13.071, "alpha": 99.57, "beta": 96.4, "gamma": 89.95}, "sites": [["Cu", "1a", 0, 0, 0], ["Cu", "1a", 0.1227, 0.6214, 0.245], ["Cu", "1a", 0.3561, 0.3588, 0.7185], ["Cu", "1a", 0.7079, 0.7087, 0.4187], ["Au", "1a", 0.1829, 0.1831, 0.3677], ["Au", "1a", 0.537, 0.5354, 0.0701], ["Au", "1a", 0.8176, 0.822, 0.6452], ["Ga", "1a", 0.4124, 0.9139, 0.8286], ["Ga", "1a", 0.5966, 0.0966, 0.1923], ["Ga", "1a", 0.7659, 0.2671, 0.5367], ["Ga", "1a", 0.9438, 0.4443, 0.8889]], "relaxed_in": "r²SCAN", "starting_structure": "a calculated one from the Alexandria database"}, "ground_state": {"method": "r²SCAN", "program": "dft", "energy_above_hull_meV_per_atom": 110, "magnetic_order": "none"}, "notes_on_the_results": {"notes": ["In 10²¹ V/m², Vzz comes out as +0.66 (asymmetry 0.95) at Cu4. That isn't given as a value, since it changes much with the k-points.", "At Au2, a coarser mesh of k-points changes the gradient by 9%.", "By Löwdin's projections in the DFT code, Au1's d orbitals hold 9.63 electrons, and dxy + dx²−y² − (dxz + dyz)/2 − dz² is −0.02, with z along the axis of Vzz; Au2's d orbitals hold 9.66 electrons, and dxy + dx²−y² − (dxz + dyz)/2 − dz² is −0.05, with z along the axis of Vzz; Au3's d orbitals hold 9.65 electrons, and dxy + dx²−y² − (dxz + dyz)/2 − dz² is +0.04, with z along the axis of Vzz. These counts move charge from anions to cations, so they compare only between sites with like neighbours, and to about 0.03 electron. A positive imbalance makes Vzz more positive, but uneven p orbitals, which aren't counted, often outweigh it.", "The gradient at Au1, Au2 and Au3 is less sure than the known error says. Those of linear gold(I) were 11 to 38% too small, and those of square-planar gold(III) up to 1.9 mm/s off, most of all where the measured one is near zero.", "At Cu1, Cu2, Cu3, Ga1, Ga2, Ga3 and Ga4, a coarser mesh of k-points may change the gradient by up to a quarter, or by 0.04 × 10²¹ V/m² where it is small.", "Where the asymmetry is near 1, Vzz's sign and axis say little."]}, "run_times": {"this_property": ["r²SCAN single point with electric field gradients (11 atoms, 1,200 k-points): 88 s on 16 vCPUs (Intel Xeon).", "r²SCAN single point with electric field gradients on a coarser k-mesh as a check (11 atoms, 594 k-points): 84 s on 16 vCPUs (Intel Xeon).", "r²SCAN single point (11 atoms, 594 k-points): 1.9 min on 16 vCPUs (Intel Xeon).", "Together these used 75 vCPU-minutes."]}}